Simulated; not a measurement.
{"material": "amorphous Hf₇₆La₁₉Si₅ oxide", "nominal_atomic_percent": {"Hf": 26.16, "La": 6.54, "O": 65.58, "Si": 1.72}, "how_its_cells_were_made": "The learned potential PET-MAD-S 1.6 cooled 6 melts of about 99 atoms (starting temperature 4100 to 4500 K) at 91 to 99 K/ps, with its pressure corrected to DFT's, to 45% of their starting temperature, and then to 300 K in a few ps. VASP, in r²SCAN+rVV10 without spin, then relaxed each glass's atoms and volume at 0 K. Springs kept the hot anions from pairing. So fast a quench leaves more disorder than a real glass has, and the composition may really crystallise or unmix.", "cell": "Number 3 of 6. One cell's values scatter about the glass's.", "atoms_in_the_cell": {"Hf": 26, "La": 8, "O": 66, "Si": 1}, "structure": {"method": "A learned potential's quench, last relaxed in r²SCAN+rVV10 by our DFT code.", "cubic_cell_side_angstrom": 10.872, "positions_angstrom": {"Hf": [[5.48, 6.77, 10.31], [10.62, 8.89, 8.1], [2.24, 5.4, 0.31], [0.39, 6.51, 2.85], [1.57, 3.74, 8.15], [6.64, 1.27, 1.43], [3.08, 5.7, 4.86], [4.39, 10.35, 0.02], [10.17, 3.81, 0.98], [8.19, 6.56, 2.2], [6.72, 1.22, 7.55], [10.22, 6.01, 9.38], [10.16, 5.55, 5.92], [2.39, 1.91, 0.26], [7.79, 7.32, 7.8], [0.07, 9.08, 5.15], [9.72, 1.32, 9.74], [4.86, 2.51, 5.0], [5.12, 8.93, 7.88], [3.62, 7.74, 2.21], [2.45, 7.01, 7.9], [7.41, 4.14, 10.12], [9.91, 0.4, 2.98], [2.49, 10.7, 3.39], [6.41, 6.24, 4.79], [10.52, 1.63, 6.56]], "La": [[7.05, 9.84, 4.86], [2.87, 0.56, 7.66], [0.88, 9.34, 0.54], [1.3, 2.97, 3.9], [8.13, 3.31, 3.99], [8.09, 9.3, 0.09], [4.86, 4.32, 8.08], [5.03, 4.19, 1.97]], "O": [[0.52, 5.4, 7.67], [1.61, 2.53, 6.48], [5.45, 4.68, 10.51], [0.66, 9.7, 3.18], [0.35, 2.07, 0.19], [4.64, 6.43, 3.62], [4.57, 1.42, 0.78], [0.25, 2.17, 8.43], [7.89, 0.82, 10.63], [6.85, 1.66, 5.6], [4.56, 9.94, 6.17], [9.88, 10.48, 1.19], [6.13, 10.19, 1.11], [0.23, 1.05, 4.62], [3.55, 7.48, 5.98], [4.36, 8.35, 0.1], [8.21, 5.52, 5.37], [9.21, 8.44, 6.75], [1.84, 1.25, 2.17], [6.87, 10.13, 7.19], [3.51, 3.89, 4.04], [6.88, 5.79, 8.91], [9.19, 3.21, 10.08], [9.19, 7.82, 9.31], [7.34, 7.72, 3.64], [2.75, 5.36, 9.25], [6.6, 8.34, 9.2], [3.05, 9.72, 1.7], [1.73, 7.21, 1.24], [0.86, 7.5, 9.36], [0.94, 4.77, 1.87], [8.82, 1.3, 7.77], [9.56, 5.1, 2.75], [10.4, 10.24, 9.56], [2.49, 0.07, 10.24], [4.05, 6.15, 1.01], [3.02, 9.01, 8.15], [7.89, 0.7, 2.93], [9.89, 7.62, 1.74], [9.95, 2.47, 2.56], [4.51, 6.96, 8.46], [3.4, 1.22, 4.52], [6.95, 7.16, 0.78], [8.99, 5.44, 0.15], [2.14, 9.7, 5.26], [0.56, 4.59, 10.22], [7.23, 3.22, 1.09], [0.21, 10.49, 6.88], [2.9, 2.61, 9.15], [5.84, 2.33, 3.23], [9.08, 5.73, 7.75], [10.34, 7.22, 4.55], [9.28, 10.06, 4.55], [5.01, 10.72, 8.97], [6.34, 7.62, 6.37], [6.93, 5.14, 3.08], [6.71, 2.92, 8.72], [2.91, 5.1, 6.8], [4.74, 2.02, 7.01], [4.18, 9.13, 3.82], [0.89, 7.84, 6.72], [5.48, 4.53, 5.61], [2.22, 7.19, 3.62], [2.98, 3.69, 0.92], [9.98, 3.47, 5.64], [1.05, 5.22, 4.68]], "Si": [[3.58, 8.96, 5.33]]}}, "density": {"method": "The volume that VASP's r²SCAN+rVV10 gave after the learned potential's quench.", "known_error": "It was 4% from the measured density (root mean square) in 45 oxide glasses and dense films.", "g_per_cm3": 8.83}, "thermal_conductivity": {"method": "Calculated by the harmonic theory of Allen and Feldman, in r²SCAN+rVV10 without spin, by our plane-wave PAW DFT code. That relaxed the cell's atoms again at its volume, to 0.003 eV/Å, and found its force constants by perturbation theory, at 500 eV and Γ. They were interpolated to 4×4×4 wavevectors, with the long-ranged forces of the Born charges. A mode's diffusivity sums its couplings to the others by the heat flux, and we gave that sum's delta function a Gaussian's standard deviation of 1.1 meV, which is four spacings of the lower half of the modes. The modes have Bose–Einstein statistics, and the structure is frozen at every temperature. Anharmonicity, the long free paths of sound waves, any electrons' heat and a film's interfaces are left out.", "known_error": "It usually reads low, and it failed its check on films. For about 55 bulk oxide glasses at room temperature, it gave a median 0.8 of the measured value, and 0.65 to 1.1 for eight in ten. About a quarter of those were measured as diffusivities, which we multiplied by our own heat capacities. For 19 oxide and nitride films the median was 0.8 too, but that range was 0.5 to 1.6, and it predicted the changes between one laboratory's films no better than assuming none. In–Zn and In–Ga–Zn oxides read 0.45 to 0.75, and no oxide of Hf or Zr could be checked. Other temperatures are nearly unchecked, and the cold values can be much lower still, as Si₃N₄'s was at 100 K.", "at_300_k_w_per_m_k": 0.819, "along_x_y_and_z_at_300_k_w_per_m_k": [0.835, 0.792, 0.829], "by_temperature_w_per_m_k": {"100 K": 0.41, "150 K": 0.565, "200 K": 0.681, "250 K": 0.762, "300 K": 0.819, "400 K": 0.888, "500 K": 0.925, "600 K": 0.947}}, "dielectric_response": {"method": "Perturbation theory in r²SCAN+rVV10 by our DFT code, on a shifted 2×2×2 mesh, with the ions' part from the harmonic modes at Γ. One soft mode can dominate that part in a cell.", "known_error": "These weren't themselves checked against measurements. In 356 oxide cells both constants were a median 2% above those of a method in VASP, whose static constant erred by about 25% against measured oxides. That one was 1.6 to 1.8 times too high for five of nine films with much La or Zr, and only 0.4 to 0.6 of the four highest measured constants, those of Nb₂O₅, SrTa₂O₆, LaLuO₃ and a bismuth borate.", "electronic_dielectric_constant": 4.42, "static_dielectric_constant": 22.6, "mean_born_charges_e": {"Hf": 4.97, "La": 4.26, "O": -2.53, "Si": 3.43}}, "run_times": ["r²SCAN+rVV10 relaxation, perturbation theory with a field and Allen–Feldman sums in our DFT code (101 atoms): 815 s on 16 vCPUs (AMD EPYC)."]}